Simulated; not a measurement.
{"film": "amorphous In–Ga–Zn oxide (In:Ga:Zn = 5:1:3)", "defect": "an oxygen vacancy", "method": "Plane-wave PAW DFT in VASP 6.6.1, with the potentials In_d, Ga_d_GW, Zn, O and H, at 450 eV, in a periodic amorphous cell of about 72 metal atoms, made self-consistent at the one k-point (¼, ¼, ¼). Each run begins with a rough one in PBEsol, which in a charged cell gives a BRMIX warning, as it starts from neutral atoms. Every run is a single point at a structure that r²SCAN relaxed in our DFT code, in a cell that a learned potential had quenched. A defect's structure is a minimum from a search about one site. It needn't be the lowest there, nor its charge the stable one. The cell has one defect for about 100 O, and a uniform background cancels any charge. Its O are matched to the perfect film's by the least movement, which also names any vacant site, and a distance from the defect is from the nearest of that site and its H. r²SCAN and LAK are meta-GGAs, and HSE06 is a screened hybrid. A quadrupole coupling, as NMR sees it, is C_Q = eQV_zz/h, where V_zz is the largest principal value in size of the electric field gradient at the nucleus, with the atoms at rest and no spin. η is that tensor's asymmetry, from 0 to 1, and near 1 the sign of C_Q means little. Q is 2.85783 for ²H, −25.58 for ¹⁷O, 772 for ¹¹⁵In, 107 for ⁷¹Ga and 122 for ⁶⁷Zn, in mb (Pyykkö, Mol. Phys. 116, 1328, 2018), the last good to 8%. The cores are frozen, so their polarisation is left out. The atoms described are any H, any hydroxyl's O, the nearest metal to any H on metal and, where electrons are trapped, the nearby metal or pair of metals whose spheres gain most s electrons in r²SCAN. Beside an H, those must also match the metals that hold the electrons in our DFT code. If that leaves no O or no metal, the most changed one is added, which is that within 4 Å whose 1s level the defect moves most, up or down. In, Ga and Zn count as bonded to O within 2.65, 2.35 and 2.5 Å, and to H within 2.45, 2.2 and 2.25, and H to O within 1.3.", "film's_making": "The film is modelled by 6 cubic, periodic and stoichiometric cells of 168 atoms, with no surface and no hydrogen of their own. A learned potential cooled each from a melt, at 10 K/ps from 1,900 to 700 K, at no pressure. 2 more of this film's cells were dropped for beginning to crystallise. r²SCAN relaxed the cells to zero pressure, though a cube keeps a shear stress of about 1 GPa, and aged them: it put a vacancy (neutral, and +2) or a proton at each O, or a hydride beside each metal atom, relaxed, undid that and relaxed again, and kept any form that was over 0.04 eV lower with no O–O or metal–metal bond. A wider search can still find lower ones. A sputtered or ALD film isn't made so, and its structure may differ.", "known_errors": "Against PySCF's r²SCAN with all electrons in 11 small molecules, the gradients at In, Ga and Zn were on average 10 to 12% too small with the usual potentials, and 2 to 4% with semicore ones, which free the next s and p shells. With either they were about 4% too small at O, and 3% too large at H. In four cells of amorphous InGaZnO₄, semicore potentials raised In's by 10%, Ga's by 9% and Zn's by 4%. No value here is corrected for that. In five defects' cells with the usual potentials, a cutoff of 600 eV or four k-points moved an element's in r²SCAN by under 1% on average. No larger cell was tried, and no second code has repeated a film.", "lab_check": "Against seven measured couplings of Zn, Ga and O in crystalline oxides and hydroxides, r²SCAN's median miss was 20%, which misses our bar of 15%, LAK's 20% and HSE06's 18%. r²SCAN's were 20 to 26% too small at three Ga, 43% at the one Zn, and up to 17% too large at three O. With semicore potentials, which we tried afterwards, its median miss was 18%. We found none at In or H, or in a film.", "series": "Quadrupole couplings: oxygen vacancies in amorphous In–Ga–Zn oxide (In:Ga:Zn = 5:1:3)", "cell": {"name": "cell 3, site 125", "atoms_with_no_defect": "In40 Ga8 Zn24 O96", "side_Å": 12.96, "film's_density_g/cm³": 6.31}, "charge": "0", "metals_about_the_vacant_site_in_the_perfect_film": "In4", "atoms_within_4_Å_of_the_defect_or_described_below,_by_their_numbers_in_this_cell,_xyz_in_Å": "the vacant site: 0.00 0.00 0.00; In 24: 0.75 -1.22 -1.09; In 0: -1.72 0.46 -1.28; In 34: 1.17 2.02 -0.07; O 159: -0.86 2.25 -0.73; In 22: -0.67 0.23 2.43; O 166: 0.72 1.66 2.00; O 119: -1.32 -1.59 -1.76; O 118: 0.67 -1.47 2.28; O 88: 3.02 1.16 0.32; O 137: -3.40 -0.13 -0.27; O 147: 0.87 -0.66 -3.25; O 127: 0.54 -3.38 -0.72; O 94: -2.19 1.63 2.21; O 91: 1.64 2.18 -2.23; O 121: 2.83 -1.94 -1.45; In 6: 0.21 -3.45 1.39; O 140: -1.86 -3.11 0.89; Zn 50: 2.75 -1.64 2.12; O 120: -1.77 0.71 -3.40", "about_this_form": ["In r²SCAN this form's highest filled level lies 0.3 to 0.7 eV under the conduction edge. "], "nuclei": [{"nucleus": "¹⁷O of atom 159", "is": "the most changed O within 4 Å", "neighbours_(and_how_many_O_each_metal_has)": "Ga at 1.85 Å (4 O), In at 2.06 Å (4 O), In at 2.14 Å (5 O)", "from_the_defect_Å": 2.52, "in_the_perfect_film": "Ga at 1.82 Å (4 O), In at 2.08 Å (5 O), In at 2.18 Å (6 O)", "moved_from_there_Å": 0.21, "in_the_perfect_film_in_r²SCAN": {"C_Q_MHz": 5.48, "η": 0.37}, "C_Q_MHz": {"r²SCAN": 6.33, "LAK": 5.84, "HSE06": 6.55}, "η": {"r²SCAN": 0.34, "LAK": 0.33, "HSE06": 0.35}}, {"nucleus": "¹¹⁵In of atom 24", "is": "a metal with a share of the trapped electrons", "neighbours": "O at 2.20, 2.21, 2.23 and 2.23 Å; nearest metal In at 2.99 Å", "from_the_defect_Å": 1.8, "in_the_perfect_film": "O at 2.10, 2.11, 2.12, 2.13 and 2.14 Å; nearest metal In at 3.13 Å", "moved_from_there_Å": 0.33, "s_electrons_gained_in_r²SCAN": 0.15, "in_the_perfect_film_in_r²SCAN": {"C_Q_MHz": 173, "η": 0.55}, "C_Q_MHz": {"r²SCAN": -133, "LAK": -151, "HSE06": -148}, "η": {"r²SCAN": 0.63, "LAK": 0.54, "HSE06": 0.54}}], "other_atoms_within_4_Å": {"columns": "the atom (and its neighbours), its distance from the defect in Å, C_Q in MHz in the perfect film in r²SCAN, the same here in r²SCAN, LAK and HSE06, and η here in r²SCAN", "rows": ["In 0 (4 O, was 5 O) 2.19 -163 269 261 279 0.58", "In 34 (5 O, was 6 O) 2.34 208 290 283 301 0.48", "In 22 (4 O, was 5 O) 2.53 178 311 304 329 0.38", "O 166 (In3) 2.69 4.75 5.31 4.81 5.62 0.43", "O 119 (In4) 2.71 1.73 2.92 2.70 3.08 0.38", "O 118 (In2Zn2) 2.79 -2.26 -3.04 -2.88 -3.20 0.52", "O 88 (In3) 3.25 4.56 4.50 4.10 4.75 0.28", "O 137 (In3) 3.41 6.11 6.11 5.65 6.41 0.40", "O 147 (In3Zn, was In2Zn) 3.43 3.32 2.46 2.36 2.67 0.69", "O 127 (In4) 3.50 0.84 -0.36 -0.42 0.30 0.74", "O 94 (InGaZn) 3.51 5.29 5.25 4.81 5.50 0.57", "O 91 (In2GaZn) 3.52 2.03 2.16 2.04 2.20 0.28", "O 121 (In4) 3.73 0.52 0.85 0.77 0.95 0.66", "In 6 (6 O) 3.73 -59 71 -70 76 0.99", "O 140 (In3Zn) 3.74 2.50 2.48 2.23 2.72 0.83", "Zn 50 (4 O) 3.84 24.7 23.3 23.8 23.7 0.54", "O 120 (In4) 3.90 2.30 2.22 2.12 2.32 0.83"]}, "run_times": ["r²SCAN ground state, with core levels and field gradients, in VASP, 2 runs (167 to 168 atoms): 543 to 667 s each on 16 vCPUs (Intel Xeon).", "LAK ground state, with core levels and field gradients, in VASP (167 atoms): 1,115 s on 16 vCPUs (Intel Xeon).", "HSE06 ground state, with core levels and field gradients, in VASP (167 atoms): 3,820 s on 16 vCPUs (AMD EPYC)."]}